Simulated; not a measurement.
{"formula": "Li3PdSc3O8", "space_group": "R-3m", "property": "band gap", "method": {"name": "HSE06, without phonons or spin–orbit coupling, but for the values that name the coupling", "program": "dft", "known_error": "We have no test on such crystals, and in our tests on nine compounds of Pd, Pt or Ir without moments, none an oxide, fluoride or chloride, HSE06 missed the measured gap by 0.3 eV on average, either way."}, "notes": ["If this gap lies between the filled and the empty d levels of Pd, excitations within that shell can absorb light far below it.", "Coordinates of k are in the reciprocal axes of the conventional cell."], "structure": {"cell": {"a": 6.159, "c": 14.571}, "sites": [["Li", "9d", 0.5, 0, 0.5], ["Pd", "3a", 0, 0, 0], ["Sc", "9e", 0.5, 0, 0], ["O", "6c", 0, 0, 0.2584], ["O", "18h", 0.159, 0.841, 0.0757]], "relaxed_in": "r²SCAN", "starting_structure": "a calculated one from the Alexandria database"}, "values": {"band_gap_eV": 3.5, "gap_type": "indirect", "valence_top_at": "zone-boundary point k = (0.5, 0, 0.5)", "conduction_bottom_at": "zone-boundary point k = (0, 0.5, 1)", "least_direct_gap_eV": 3.55, "least_direct_gap_at": "zone-boundary point k = (0, 0.5, 1)", "band_gap_with_spin_orbit_eV": 3.48}, "ground_state": {"method": "r²SCAN", "program": "dft", "energy_above_hull_meV_per_atom": 59, "band_gap_eV": 2.15, "magnetic_order": "none"}, "notes_on_the_results": {"notes": ["The gap with spin–orbit coupling is HSE06's, less the 0.02 eV that the coupling takes from the gap in r²SCAN on this structure."]}, "run_times": {"this_property": ["HSE06 single point (15 atoms, 4×4×4 k-mesh): 23 s on 16 vCPUs (Intel Xeon).", "r²SCAN+SOC single point with band energies (15 atoms, 4×4×4 k-mesh, with a search for the band edges over many further k-points): 8 s on 16 vCPUs (Intel Xeon).", "Together these used 8.3 vCPU-minutes.", "Of these, the runs added for a study of the band edges with spin–orbit coupling (methods run: r²SCAN+SOC) used 2.1 vCPU-minutes.", "A calculation may also rest on runs that weren't added for it."]}}